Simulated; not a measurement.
{"film": "amorphous Ga–Zn oxide (Ga:Zn = 5:1)", "defect": "one H in an oxygen vacancy", "method": "Plane-wave PAW DFT in VASP 6.6.1, with the potentials In_d, Ga_d_GW, Zn, O and H, at 450 eV, in a periodic amorphous cell of about 72 metal atoms, made self-consistent at the one k-point (¼, ¼, ¼). Each run begins with a rough one in PBEsol, which in a charged cell gives a BRMIX warning, as it starts from neutral atoms. Every run is a single point at a structure that r²SCAN relaxed in our DFT code, in a cell that a learned potential had quenched. A defect's structure is a minimum from a search about one site. It needn't be the lowest there, nor its charge the stable one. The cell has one defect for about 100 O, and a uniform background cancels any charge. Its O are matched to the perfect film's by the least movement, which also names any vacant site, and a distance from the defect is from the nearest of that site and its H. r²SCAN and LAK are meta-GGAs, and HSE06 is a screened hybrid. A shift is a core electron's binding energy, as XPS sees it, less its element's mean in the perfect cell. An initial-state shift has no hole, and is that of the depth of r²SCAN's 1s level, for the metals too. A shift with the hole comes from the cost in total energy of taking an electron from one atom's O 1s, In 3d, Ga 2p or Zn 2p shell and out of the cell, while the valence electrons relax, without spin, and the atoms and the other core electrons are held. That cost less the 1s level's depth is set against its mean over eight O, or two atoms of that metal, drawn at random from the perfect cell, and the difference is added to the initial-state shift. A defect's cell is aligned with the perfect one on the levels of the half of the atoms that lie furthest from the defect. The atoms described are any hydroxyl's O, the nearest metal to any H on metal and, where electrons are trapped, the nearby metal or pair of metals whose spheres gain most s electrons in r²SCAN. Beside an H, those must also match the metals that hold the electrons in our DFT code. If that leaves no O or no metal, the most changed one is added, which is that within 4 Å whose 1s level the defect moves most, up or down. In, Ga and Zn count as bonded to O within 2.65, 2.35 and 2.5 Å, and to H within 2.45, 2.2 and 2.25, and H to O within 1.3.", "film's_making": "The film is modelled by 8 cubic, periodic and stoichiometric cells of 174 atoms, with no surface and no hydrogen of their own. A learned potential cooled each from a melt, at 10 K/ps from 1,900 to 700 K, at no pressure. r²SCAN relaxed the cells to zero pressure, though a cube keeps a shear stress of about 1 GPa, and aged them: it put a vacancy (neutral, and +2) or a proton at each O, or a hydride beside each metal atom, relaxed, undid that and relaxed again, and kept any form that was over 0.04 eV lower with no O–O or metal–metal bond. A wider search can still find lower ones. A sputtered or ALD film isn't made so, and its structure may differ.", "known_errors": "An initial-state shift can have the wrong sign beside a defect: in our first 450 or so defects, r²SCAN's hole added 0.4 to 1.0 eV at a hydroxyl, and took 0.3 to 1.0 eV from a metal with trapped electrons, 0.2 ± 0.1 from a hydride's metal and 0.1 ± 0.2 from an O beside a vacancy. Beside a charged defect that was alone, with no free carriers, the shifts would be roughly 0.2 eV higher for each positive charge and lower for each negative one, which can be 100% of them, and that isn't added. The few drawn atoms leave the zero of the shifts with a hole unsure by about 0.04 eV, or 8% of a shift of 0.5 eV. In five defects' cells, a cutoff of 600 eV or four k-points moved r²SCAN's shifts by at most 0.01 eV, or 2% of their mean size. Between gases, such shifts were within about 5% of those of PySCF with all electrons, though each metal had only two or three gases. No larger cell was tried, and no second code has repeated a film.", "lab_check": "Against hydroxyls' measured O 1s shifts in eight crystalline hydroxides and oxyhydroxides, r²SCAN's were 14% (0.16 eV) off on average, mostly too small, which passes our bar of 25%. LAK's and HSE06's were 12% off. In amorphous InGaZnO₄, ZnGa₂O₄ and ZnAl₂O₄, seven separations of O 1s from a metal's line, less the same in that metal's own oxide, were 92% (0.23 eV) off in r²SCAN, which misses that bar, though the sources themselves scatter by 0.1 to 0.3 eV. The shifts of metal–metal bonds in GaSe and InSe had the right sign and were 33% too small, but are too few for a test. No shift at a vacancy or a hydride was checked.", "series": "XPS shifts: single H atoms in oxygen vacancies in amorphous Ga–Zn oxide (Ga:Zn = 5:1)", "cell": {"name": "cell 4, site 130", "atoms_with_no_defect": "Ga60 Zn12 O102", "side_Å": 12.78, "film's_density_g/cm³": 5.2}, "charge": "−1", "hydrogen_is": "H on metal", "metals_about_the_vacant_site_in_the_perfect_film": "Ga3", "atoms_within_4_Å_of_the_defect_or_described_below,_by_their_numbers_in_this_cell,_xyz_in_Å": "the vacant site: 0.56 -1.67 2.26; H 173: 0.00 0.00 0.00; Ga 3: 1.07 -2.58 3.42; Ga 44: 0.21 -1.54 0.17; Ga 55: -0.53 -0.72 3.01; O 90: -1.21 -1.69 1.47; O 166: 1.95 -2.20 0.65; O 86: 1.56 -0.71 -1.74; O 160: -0.34 2.16 -1.51; Ga 52: 0.06 -0.32 -2.68; O 144: 0.72 0.75 3.60; O 156: 0.46 2.53 1.24; Ga 33: -2.11 1.55 -1.23; O 130: 1.99 -4.16 2.67; O 111: 2.47 -1.78 4.45; O 76: -1.79 0.71 2.22; O 121: -1.73 0.01 -2.41; O 107: 2.86 0.65 0.55; O 117: -0.12 -3.93 4.14; O 74: -0.58 -2.85 -0.91; Zn 62: 2.55 1.05 -1.32; Ga 27: -2.82 -0.87 0.96; Zn 63: 1.94 1.53 2.02; Ga 20: -1.26 2.43 1.87; O 150: -1.85 -0.63 4.35; Ga 38: 2.57 -4.01 0.91; Ga 34: 1.99 0.01 4.82; Ga 21: 3.46 -1.04 0.59; O 159: -3.39 0.36 -0.33; Ga 8: 0.64 3.44 -0.38; O 95: -2.39 2.77 0.41; O 131: 3.36 0.74 3.67; O 128: 2.18 2.96 -1.49", "about_this_form": ["Its H is bonded as at charge +1, and metals nearby trap the two further electrons. Except in Ga-rich films with no In, such forms nearly always lie over their site's form at +1 in HSE06, even with the Fermi level at the conduction edge."], "atoms": [{"line": "O 1s of atom 86", "is": "the most changed O within 4 Å", "neighbours_(and_how_many_O_each_metal_has)": "Ga at 1.81 Å (4 O), Zn at 1.95 Å (5 O), Zn at 2.06 Å (4 O)", "from_the_defect_Å": 2.44, "in_the_perfect_film": "Ga at 1.82 Å (4 O), Ga at 2.02 Å (5 O), Zn at 2.17 Å (5 O), Zn at 2.24 Å (4 O)", "moved_from_there_Å": 0.57, "initial-state_shift_in_r²SCAN_eV": -0.17, "of_which_the_change_from_the_perfect_film_eV": -0.53, "shift_with_the_hole_eV": {"r²SCAN": -0.41, "LAK": -0.42, "HSE06": -0.44}}, {"line": "Ga 2p of atom 44", "is": "the nearest metal to an H on metal", "neighbours": "O at 1.87, 1.92 and 1.93 Å; H at 1.56 Å; nearest metal Ga at 3.04 Å", "from_the_defect_Å": 1.56, "in_the_perfect_film": "O at 1.85, 1.91, 1.96, 1.96 and 2.02 Å; nearest metal Ga at 2.99 Å", "moved_from_there_Å": 0.28, "initial-state_shift_in_r²SCAN_eV": -0.05, "of_which_the_change_from_the_perfect_film_eV": -0.01, "shift_with_the_hole_eV": {"r²SCAN": -0.25, "LAK": -0.23, "HSE06": -0.29}}, {"line": "Ga 2p of atom 3", "is": "a metal with a share of the trapped electrons", "neighbours": "O at 1.92, 1.94 and 1.97 Å; nearest metal Ga at 2.48 Å", "from_the_defect_Å": 1.56, "in_the_perfect_film": "O at 1.81, 1.84, 1.85 and 1.87 Å; nearest metal Zn at 2.98 Å", "moved_from_there_Å": 0.32, "s_electrons_gained_in_r²SCAN": 0.14, "initial-state_shift_in_r²SCAN_eV": -0.12, "of_which_the_change_from_the_perfect_film_eV": -0.13, "shift_with_the_hole_eV": {"r²SCAN": -0.57, "LAK": -0.58, "HSE06": -0.62}}, {"line": "Ga 2p of atom 55", "is": "a metal with a share of the trapped electrons", "neighbours": "O at 1.89, 1.95, 2.01 and 2.06 Å; nearest metal Ga at 2.48 Å", "from_the_defect_Å": 1.63, "in_the_perfect_film": "O at 1.87, 1.88, 1.91, 1.92 and 2.03 Å; nearest metal Ga at 2.81 Å", "moved_from_there_Å": 0.52, "s_electrons_gained_in_r²SCAN": 0.08, "initial-state_shift_in_r²SCAN_eV": -0.26, "of_which_the_change_from_the_perfect_film_eV": 0.01, "shift_with_the_hole_eV": {"r²SCAN": -0.71, "LAK": -0.73, "HSE06": -0.77}}], "other_atoms_within_4_Å": {"columns": "the atom (and its neighbours), its distance from the defect in Å, its initial-state shift in r²SCAN, and the change in that from the perfect film, in eV", "rows": ["O 90 (Ga3) 1.94 -0.59 -0.36", "O 166 (Ga3) 2.19 0.27 0.24", "O 160 (Ga3) 2.66 -0.27 -0.01", "Ga 52 (4 O) 2.70 0.15 0.01", "O 144 (Ga2Zn2) 2.78 0.04 -0.09", "O 156 (Ga2Zn) 2.86 -0.55 -0.02", "Ga 33 (5 O) 2.89 0.07 0.04", "O 130 (Ga4, was Ga3) 2.90 0.24 -0.01", "O 111 (Ga2Zn) 2.92 -0.17 -0.34", "O 76 (Ga4, was Ga3) 2.94 -0.29 0.29", "O 121 (Ga3) 2.96 0.11 0.04", "O 107 (GaZn2) 2.98 -0.65 -0.29", "O 117 (Ga3) 3.02 -0.10 -0.47", "O 74 (Ga2Zn) 3.04 -0.02 0.15", "Zn 62 (4 O) 3.05 -0.33 -0.40", "Ga 27 (5 O, was 4 O) 3.10 -0.31 -0.03", "Zn 63 (5 O) 3.19 -0.36 -0.09", "Ga 20 (4 O) 3.31 -0.21 0.06", "O 150 (Ga3) 3.36 -0.53 0.04", "Ga 38 (4 O, was 5 O) 3.37 0.16 0.10", "Ga 34 (5 O) 3.38 -0.02 -0.11", "Ga 21 (4 O) 3.40 -0.04 -0.04", "O 159 (Ga3) 3.43 -0.29 0.07", "Ga 8 (5 O) 3.52 -0.42 -0.04", "O 95 (Ga3) 3.68 -0.01 0.04", "O 131 (Ga3Zn) 3.95 -0.11 -0.05", "O 128 (Ga2Zn) 3.97 -0.19 -0.14"]}, "initial-state_shifts_in_r²SCAN_of_the_cell's_101_O": {"mean_change_from_the_perfect_film_of_the_18_within_4_Å_eV": -0.08, "greatest_eV": {"here": 0.93, "at_the_same_sites_in_the_perfect_film": 0.96}, "number_over_+0.8_eV": {"here": 2, "at_the_same_sites_in_the_perfect_film": 2}}, "rough_addition_to_the_shifts_beside_the_defect_if_it_were_alone,_with_no_background_or_free_carriers,_as_a_point_charge_in_the_film's_calculated_static_permittivity_eV": -0.24, "mean_seconds_for_one_hole_on_16_vCPUs,_with_the_last_two_starting_from_r²SCAN's_orbitals": {"the start in PBEsol": 292, "r²SCAN": 375, "LAK": 370, "HSE06": 3368}, "run_times": ["r²SCAN ground state, with core levels and field gradients, in VASP, 2 runs (174 atoms): 527 to 665 s each on 16 vCPUs (Intel Xeon).", "single points with a core hole in r²SCAN, then LAK, then HSE06, in VASP, 4 runs (174 atoms): 3,487 to 5,135 s each on 16 vCPUs (AMD EPYC, Intel Xeon).", "LAK ground state, with core levels and field gradients, in VASP (174 atoms): 673 s on 16 vCPUs (Intel Xeon).", "HSE06 ground state, with core levels and field gradients, in VASP (174 atoms): 3,423 s on 16 vCPUs (AMD EPYC)."]}